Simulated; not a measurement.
{"film": "amorphous Ga–Zn oxide (Ga:Zn = 2:1)", "defect": "an oxygen vacancy", "method": "Plane-wave PAW DFT in VASP 6.6.1, with the potentials In_d, Ga_d_GW, Zn, O and H, at 450 eV, in a periodic amorphous cell of about 72 metal atoms, made self-consistent at the one k-point (¼, ¼, ¼). Each run begins with a rough one in PBEsol, which in a charged cell gives a BRMIX warning, as it starts from neutral atoms. Every run is a single point at a structure that r²SCAN relaxed in our DFT code, in a cell that a learned potential had quenched. A defect's structure is a minimum from a search about one site. It needn't be the lowest there, nor its charge the stable one. The cell has one defect for about 100 O, and a uniform background cancels any charge. Its O are matched to the perfect film's by the least movement, which also names any vacant site, and a distance from the defect is from the nearest of that site and its H. r²SCAN and LAK are meta-GGAs, and HSE06 is a screened hybrid. A shift is a core electron's binding energy, as XPS sees it, less its element's mean in the perfect cell. An initial-state shift has no hole, and is that of the depth of r²SCAN's 1s level, for the metals too. A shift with the hole comes from the cost in total energy of taking an electron from one atom's O 1s, In 3d, Ga 2p or Zn 2p shell and out of the cell, while the valence electrons relax, without spin, and the atoms and the other core electrons are held. That cost less the 1s level's depth is set against its mean over eight O, or two atoms of that metal, drawn at random from the perfect cell, and the difference is added to the initial-state shift. A defect's cell is aligned with the perfect one on the levels of the half of the atoms that lie furthest from the defect. The atoms described are any hydroxyl's O, the nearest metal to any H on metal and, where electrons are trapped, the nearby metal or pair of metals whose spheres gain most s electrons in r²SCAN. Beside an H, those must also match the metals that hold the electrons in our DFT code. If that leaves no O or no metal, the most changed one is added, which is that within 4 Å whose 1s level the defect moves most, up or down. In, Ga and Zn count as bonded to O within 2.65, 2.35 and 2.5 Å, and to H within 2.45, 2.2 and 2.25, and H to O within 1.3.", "film's_making": "The film is modelled by 8 cubic, periodic and stoichiometric cells of 168 atoms, with no surface and no hydrogen of their own. A learned potential cooled each from a melt, at 10 K/ps from 1,900 to 700 K, at no pressure. r²SCAN relaxed the cells to zero pressure, though a cube keeps a shear stress of about 1 GPa, and aged them: it put a vacancy (neutral, and +2) or a proton at each O, or a hydride beside each metal atom, relaxed, undid that and relaxed again, and kept any form that was over 0.04 eV lower with no O–O or metal–metal bond. A wider search can still find lower ones. A sputtered or ALD film isn't made so, and its structure may differ.", "known_errors": "An initial-state shift can have the wrong sign beside a defect: in our first 450 or so defects, r²SCAN's hole added 0.4 to 1.0 eV at a hydroxyl, and took 0.3 to 1.0 eV from a metal with trapped electrons, 0.2 ± 0.1 from a hydride's metal and 0.1 ± 0.2 from an O beside a vacancy. Beside a charged defect that was alone, with no free carriers, the shifts would be roughly 0.2 eV higher for each positive charge and lower for each negative one, which can be 100% of them, and that isn't added. The few drawn atoms leave the zero of the shifts with a hole unsure by about 0.04 eV, or 8% of a shift of 0.5 eV. In five defects' cells, a cutoff of 600 eV or four k-points moved r²SCAN's shifts by at most 0.01 eV, or 2% of their mean size. Between gases, such shifts were within about 5% of those of PySCF with all electrons, though each metal had only two or three gases. No larger cell was tried, and no second code has repeated a film.", "lab_check": "Against hydroxyls' measured O 1s shifts in eight crystalline hydroxides and oxyhydroxides, r²SCAN's were 14% (0.16 eV) off on average, mostly too small, which passes our bar of 25%. LAK's and HSE06's were 12% off. In amorphous InGaZnO₄, ZnGa₂O₄ and ZnAl₂O₄, seven separations of O 1s from a metal's line, less the same in that metal's own oxide, were 92% (0.23 eV) off in r²SCAN, which misses that bar, though the sources themselves scatter by 0.1 to 0.3 eV. The shifts of metal–metal bonds in GaSe and InSe had the right sign and were 33% too small, but are too few for a test. No shift at a vacancy or a hydride was checked.", "series": "XPS shifts: oxygen vacancies in amorphous Ga–Zn oxide (Ga:Zn = 2:1)", "cell": {"name": "cell 7, site 88", "atoms_with_no_defect": "Ga48 Zn24 O96", "side_Å": 12.9, "film's_density_g/cm³": 5.08}, "charge": "+2", "metals_about_the_vacant_site_in_the_perfect_film": "Ga2Zn", "atoms_within_4_Å_of_the_defect_or_described_below,_by_their_numbers_in_this_cell,_xyz_in_Å": "the vacant site: 0.00 0.00 0.00; Zn 49: 2.10 0.47 -0.27; O 85: -1.44 2.17 -1.03; O 89: 1.99 -0.04 -2.02; O 79: -0.07 2.44 1.47; Ga 28: 0.14 2.88 -0.35; O 92: 2.58 -0.76 1.14; O 102: 0.20 -2.77 1.07; O 150: 2.05 2.39 0.07; O 151: -2.14 -1.41 2.04; Ga 31: 1.53 -2.08 2.19; Ga 36: -1.01 1.56 -2.85; Zn 56: 1.39 -1.79 -2.55; O 83: 0.64 2.42 -2.46; O 94: 0.58 -1.05 3.40; O 123: 2.14 -2.69 -1.08; O 152: -3.60 0.37 -0.10; O 97: -0.42 -2.52 -2.64; Ga 8: -1.19 -0.58 3.43; O 82: -2.52 0.27 -2.75; O 87: -0.29 -0.01 -3.80; Ga 46: -1.36 -3.11 1.82; Ga 34: -1.66 -1.35 -3.32; Ga 19: -3.25 2.26 -0.39", "about_this_form": ["The film doesn't go back once this defect is undone, so its changes include a lasting rearrangement."], "atoms": [{"line": "O 1s of atom 82", "is": "the most changed O within 4 Å", "neighbours_(and_how_many_O_each_metal_has)": "Ga at 1.89 Å (4 O), Ga at 1.91 Å (5 O), Ga at 1.98 Å (5 O), Zn at 2.12 Å (4 O)", "from_the_defect_Å": 3.74, "in_the_perfect_film": "Ga at 1.89 Å (4 O), Ga at 1.91 Å (4 O), Ga at 1.92 Å (4 O), Zn at 2.41 Å (4 O)", "moved_from_there_Å": 0.65, "initial-state_shift_in_r²SCAN_eV": 0.04, "of_which_the_change_from_the_perfect_film_eV": -1.16, "shift_with_the_hole_eV": {"r²SCAN": 0.0, "LAK": -0.03, "HSE06": -0.01}}, {"line": "Zn 2p of atom 49", "is": "the most changed metal within 4 Å", "neighbours": "O at 1.83, 1.93 and 1.95 Å; nearest metal Zn at 2.93 Å", "from_the_defect_Å": 2.17, "in_the_perfect_film": "O at 1.87, 1.98, 1.99 and 2.10 Å; nearest metal Ga at 2.77 Å", "moved_from_there_Å": 0.53, "initial-state_shift_in_r²SCAN_eV": 1.16, "of_which_the_change_from_the_perfect_film_eV": 0.73, "shift_with_the_hole_eV": {"r²SCAN": 1.08, "LAK": 1.08, "HSE06": 1.14}}], "other_atoms_within_4_Å": {"columns": "the atom (and its neighbours), its distance from the defect in Å, its initial-state shift in r²SCAN, and the change in that from the perfect film, in eV", "rows": ["O 85 (Ga3) 2.80 -0.28 -0.61", "O 89 (GaZn2) 2.84 -0.48 0.11", "O 79 (Ga2Zn) 2.86 -0.18 -0.46", "Ga 28 (5 O, was 4 O) 2.91 -0.09 -0.64", "O 92 (Ga2Zn2) 2.92 1.27 0.25", "O 102 (Ga2Zn) 2.97 -0.26 -0.10", "O 150 (Ga2Zn2) 3.15 0.54 -0.18", "O 151 (Ga3) 3.28 0.79 -0.03", "Ga 31 (5 O, was 4 O) 3.39 0.32 0.01", "Ga 36 (5 O, was 4 O) 3.40 -0.12 -0.27", "Zn 56 (4 O) 3.41 -0.57 0.02", "O 83 (Ga3Zn, was Ga2Zn) 3.51 0.14 0.07", "O 94 (Ga2Zn) 3.60 0.16 -0.19", "O 123 (GaZn2) 3.60 -1.06 0.32", "O 152 (Ga3) 3.63 0.25 -0.55", "O 97 (Ga2Zn) 3.67 -0.49 -0.19", "Ga 8 (4 O) 3.67 0.34 -0.06", "O 87 (Ga3) 3.81 -0.28 0.13", "Ga 46 (4 O) 3.86 0.22 -0.09", "Ga 34 (5 O, was 4 O) 3.95 -0.20 -0.10", "Ga 19 (5 O) 3.97 0.03 -0.43"]}, "initial-state_shifts_in_r²SCAN_of_the_cell's_95_O": {"mean_change_from_the_perfect_film_of_the_14_within_4_Å_eV": -0.19, "greatest_eV": {"here": 1.27, "at_the_same_sites_in_the_perfect_film": 1.2}, "number_over_+0.8_eV": {"here": 1, "at_the_same_sites_in_the_perfect_film": 4}}, "rough_addition_to_the_shifts_beside_the_defect_if_it_were_alone,_with_no_background_or_free_carriers,_as_a_point_charge_in_the_film's_calculated_static_permittivity_eV": 0.5, "mean_seconds_for_one_hole_on_16_vCPUs,_with_the_last_two_starting_from_r²SCAN's_orbitals": {"the start in PBEsol": 225, "r²SCAN": 282, "LAK": 302, "HSE06": 3029}, "run_times": ["r²SCAN ground state, with core levels and field gradients, in VASP, 2 runs (167 to 168 atoms): 550 to 568 s each on 16 vCPUs (AMD EPYC, Intel Xeon).", "single points with a core hole in r²SCAN, then LAK, then HSE06, in VASP, 2 runs (167 atoms): 2,825 to 4,857 s each on 16 vCPUs (AMD EPYC).", "LAK ground state, with core levels and field gradients, in VASP (167 atoms): 528 s on 16 vCPUs (AMD EPYC).", "HSE06 ground state, with core levels and field gradients, in VASP (167 atoms): 3,222 s on 16 vCPUs (AMD EPYC)."]}